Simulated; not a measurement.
{"formula": "Y4CSb2", "space_group": "I4/mmm", "property": "magnetic moments under pressure", "method": {"name": "r²SCAN+rVV10, from cells of slightly less and more volume with the shape and atoms relaxed, at 0 K", "program": "dft", "known_error": "In our tests of r²SCAN on three strongly magnetic metals, the net moment's fall with pressure was within 12% of the measured one in two of them, but three times too small in YFe₂, and in 29 crystals whose d ln m/d ln V was 1 or more, another meta-GGA found no magnetic order in half, and typically differed by a factor of two in the rest."}, "notes": ["The values leave out spin–orbit coupling."], "caution": "The crystal's structure or ground state is in some doubt; see the notes after the results.", "values": {"log_moment_slope_with_log_volume": -1.81, "hydrostatic_bulk_modulus_GPa": 74.8}, "structure": {"cell": {"a": 4.754, "c": 15.73}, "sites": [["Y", "4c", 0, 0.5, 0], ["Y", "4e", 0, 0, 0.1596], ["C", "2a", 0, 0, 0], ["Sb", "4e", 0, 0, 0.3582]], "relaxed_in": "r²SCAN+rVV10", "starting_structure": "a calculated one from the Alexandria database"}, "ground_state": {"method": "r²SCAN+rVV10", "program": "dft", "energy_above_hull_meV_per_atom": 30, "magnetic_order": "ferromagnetic", "kind_of_order_is_decided_in_this_method": false}, "notes_on_the_results": {"notes": ["With 2% less and more volume (steps of 0.02 in ln V), and the shape and atoms relaxed, in the same magnetic order, the pressure changes by +1.57 and −1.43 GPa, which is a bulk modulus of 74.8 GPa. Each 1% of volume changes a by 0.38% and c by 0.24%.", "The integral of the spin density's size, which is 0.18 μB per atom, changes by +2.95% when squeezed and by −4.30% when stretched, so d ln m/d ln V is −1.81. The net moment changes by +0.037 and −0.051 μB per formula unit.", "The remaining notes are on the crystal's structure and ground state.", "The magnetic order is undecided, since the lowest states are too close to rank with confidence. DFT often gives a metal weak moments that the real one lacks, so this one's may not be real."]}, "run_times": {"this_property": ["r²SCAN+rVV10 relaxation in a fixed cell, 5 runs (7 atoms, 512 k-points, spin-polarised): from 13 s to 24 s (both of those: 3 steps) on 16 vCPUs, summing to 86 s."]}}